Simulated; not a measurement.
{"material": "amorphous La₀.₇Si₀.₃O₁.₆₅ on monolayer MoS₂", "family": "amorphous insulators on monolayer channels", "design": {"channel": "MoS2", "host": "La", "guest": "Si", "share": 0.3, "nitrogen": 0}, "what": "band alignment of amorphous La₀.₇Si₀.₃O₁.₆₅ and monolayer MoS₂, as the mean of 16 stacks", "method": "A stack is periodic, with one perfect trigonal prismatic sheet of 12 formula units between the two faces of a film of the insulator. The film was melted and quenched alone by the learned potential PET-MAD, with every mass set to 25 u, and four hydrogens on each face, which extra anions balance (two H₂O in an oxide). Restraints kept it within 21 Å, the anions apart, and each hydrogen on an anion near its face. That potential, with D3's dispersion, laid the sheet on the film and set the stack's height. Then r²SCAN+rVV10 relaxed its atoms for up to about eight steps at Γ, and r²SCAN at one other k-point lined up the sheet and the film's middle by the potentials at their atoms. The insulator's edges are medians over 6 cells of the glass alone, which PET-MAD quenched and r²SCAN relaxed. They are from PBE0 with 1/ε∞ of exact exchange, in one snapshot of PET-MAD's zero-point and 300 K vibrations. The sheet is cut from the 2H crystal, as r²SCAN+rVV10 relaxes that. Its edges are the free sheet's in HSE06, each moved as spin–orbit coupling moves r²SCAN's. The code is our DFT code, but for the crystal, the spin–orbit shifts and the glass's ε∞, which are VASP's. The optical permittivity is from r²SCAN in VASP.", "check_against_measurements": {"summary": "This method failed its check, against 20 barriers for holes by photoemission on MoS₂ and WS₂ of one or more layers. A change of insulator was 1.31 eV off (root mean square), where 0.5 was allowed and predicting no change gives 1.28. The values were 1.0 eV off, and the worst, one each of TiO₂ and ZnO, 2.5 eV. Three changes of channel on silica were 0.95 eV off, against 0.57. Six conduction edges by internal photoemission were from 0.4 eV too low to 1.4 eV too high. These figures are from before hydrogen was tethered to the anions in the melt. The channel's gap, which the barrier for electrons subtracts, is unchecked, as are the density, the permittivity and the bonds.", "properties": {}}, "caveats": ["The barriers rest on the dipoles of the film's faces, which the potential and the assumed amount of hydrogen set, and the standard errors leave that out. The potential feels no long-range field, and nothing keeps a film unpolarised. So a stack's barriers are for the film's middle, between faces whose own can differ by 2 eV. An insulator that is grown on a sheet may meet it quite differently, and its screening of the sheet's gap isn't included.", "A stack has a gap if r²SCAN gives it over 0.3 eV at its one k-point. The others are averaged in, and the mean is unsound if they are the majority.", "By our own rule, a cell is partly crystallised if its cations' strongest Bragg peak is over half a perfect crystal's. Glassy ones have 0.15 to 0.4 of it, and some lie between.", "The hybrid's gaps of these glasses can miss those of real films by about 2 eV either way. Silica's is 9.9 eV against a measured 8.9 (Afanas'ev and Stesmans, 2000).", "The quick quench leaves defects in some films, such as molecules of water, or silicon with under four anions."], "percent_of_stacks_with_a_gap": 93.75, "channel_gap_ev": 2.088, "values": {"electron_barrier_ev": 3.73, "hole_barrier_ev": 0.213, "insulator_gap_ev": 6.031, "density_g_cm3": 5.313, "optical_permittivity": 3.626}, "standard_errors_of_sampling": {"electron_barrier_ev": 0.113, "hole_barrier_ev": 0.099, "insulator_gap_ev": 0.083, "density_g_cm3": 0.022, "optical_permittivity": 0.031}, "standard_deviation_between_stacks_ev": 0.369, "with_the_glass_edges_from": {"r2scan": {"electron_barrier_ev": 3.038, "hole_barrier_ev": -0.804}, "hse06": {"electron_barrier_ev": 3.441, "hole_barrier_ev": -0.129}, "dielectric_dependent_pbe0_at_rest": {"electron_barrier_ev": 3.88, "hole_barrier_ev": 0.424}}, "partly_crystallised_but_counted_with_the_rest": {"stacks": "0 of 16", "cells_of_the_glass": "0 of 6"}, "estimate_for_four_sheets": {"how": "No such stack was calculated. Four free sheets' edges are placed by the potentials at their outermost sheet's atoms, in the monolayer's line-up. They are from a 6×6 k-mesh, which can widen the gap by about 0.1 eV.", "electron_barrier_ev": 3.738, "hole_barrier_ev": 0.753, "channel_gap_ev": 1.541}, "definitions": "The barrier for holes is the channel's valence edge less the insulator's, and that for electrons is the insulator's conduction edge less the channel's. By our own rule, the glass's valence edge passes over one filled level for every 20 anions, which in oxides usually puts it 0.2 to 0.7 eV under the highest, and with nitrogen can put it further. Its conduction edge passes over up to as many empty levels that are spread over fewer than ten atoms.", "run_times": ["r²SCAN and HSE06 on the channel in our DFT code, 2 runs (3 to 12 atoms): 8 to 30 s each on 16 vCPUs (AMD EPYC, Intel Xeon).", "melt, quench and vibrations of the glass with PET-MAD, 6 runs (98 atoms): 1,743 to 2,119 s each on 4 vCPUs (AMD EPYC).", "r²SCAN relaxation of the glass in our DFT code, 6 runs (98 atoms): 202 to 848 s each on 16 vCPUs (AMD EPYC, Intel Xeon).", "levels of the glass in our DFT code, once with HSE06 and twice with dielectric-dependent PBE0, 6 runs (98 atoms): 207 to 514 s each on 16 vCPUs (AMD EPYC).", "melt and quench of the film with PET-MAD, 16 runs (118 atoms): 1,985 to 2,770 s each on 4 vCPUs (AMD EPYC).", "relaxation of the sheet on the film with PET-MAD and D3, 16 runs (154 atoms): 447 to 1,553 s each on 4 vCPUs (AMD EPYC).", "r²SCAN+rVV10 relaxation of the stack in our DFT code, 16 runs (154 atoms): 77 to 162 s each on 16 vCPUs (AMD EPYC, Intel Xeon)."]}